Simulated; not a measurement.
{"formula": "Ce3Al", "space_group": "P6_3/mmc", "property": "sound and Debye temperature", "units": {"longitudinal speed of sound": "km/s", "transverse speed of sound": "km/s", "Debye temperature": "K"}, "notes": ["The starting structure is a measured one from the Crystallography Open Database, with 8 atoms in the primitive cell.", "Each ground state has the lowest of a few collinear magnetic orders, which needn't be the real crystal's.", "A method without structure_from relaxed the crystal itself. Its time sums all of its runs on this crystal, with any search of magnetic orders. A method with structure_from starts from that ground state, whose runs its time leaves out, and so does one with relaxed_again_from, which then relaxes the crystal by its own method. Runs on elements and free atoms, which many crystals share, are mostly left out too. Machines differ, so like runs' times can differ severalfold. K-points are counted before symmetry."], "calculated": {"GGAs": [{"method": "BLYP, from the elastic constants", "program": "our DFT code", "structure_from": "BLYP", "calculation": "Christoffel's equation for sound", "magnetic_order_of_its_ground_state": "ferromagnetic, undecided", "values": {"longitudinal speed of sound": 3.01, "transverse speed of sound": 1.59, "Debye temperature": 172}, "vCPU_hours": 6.5, "longest_run": "Our DFT code, BLYP relaxation in a fixed cell for the elastic constants (8 atoms, 1,300 k-points, spin-polarised, 6 steps): 14 min on 16 vCPUs (Intel Xeon)"}], "GGAs with dispersion forces": [{"method": "optB88-vdW, from the elastic constants", "program": "VASP 6.6.1", "structure_from": "optB88-vdW", "calculation": "Christoffel's equation for sound", "magnetic_order_of_its_ground_state": "ferromagnetic, undecided", "values": {"longitudinal speed of sound": 3.02, "transverse speed of sound": 1.46, "Debye temperature": 155}}, {"method": "rVV10, from the elastic constants", "program": "VASP 6.6.1", "structure_from": "rVV10", "calculation": "Christoffel's equation for sound", "magnetic_order_of_its_ground_state": "ferromagnetic, undecided", "values": {"longitudinal speed of sound": 3.26, "transverse speed of sound": 1.76, "Debye temperature": 193}}], "meta-GGAs": [{"method": "MS2, from the elastic constants", "program": "VASP 6.6.1", "structure_from": "MS2", "calculation": "Christoffel's equation for sound", "magnetic_order_of_its_ground_state": "ferromagnetic, undecided", "notes": ["In our tests on magnetic metals, MS2's runs in VASP on one structure settled in states up to 0.17 eV per atom apart."], "values": {"longitudinal speed of sound": 3.21, "transverse speed of sound": 1.84, "Debye temperature": 203}}, {"method": "r²SCAN+D4, from the elastic constants", "program": "our DFT code", "structure_from": "r²SCAN+D4", "calculation": "Christoffel's equation for sound", "magnetic_order_of_its_ground_state": "antiferromagnetic, undecided", "values": {"longitudinal speed of sound": 3.12, "transverse speed of sound": 1.8, "Debye temperature": 197}, "vCPU_hours": 39, "longest_run": "Our DFT code, r²SCAN+D4 relaxation in a fixed cell for the elastic constants (16 atoms, 700 k-points, spin-polarised, 9 steps): 45 min on 16 vCPUs (Intel Xeon)"}, {"method": "r²SCAN, from the elastic constants", "program": "our DFT code", "structure_from": "r²SCAN", "calculation": "Christoffel's equation for sound", "magnetic_order_of_its_ground_state": "antiferromagnetic, undecided", "values": {"longitudinal speed of sound": 3.1, "transverse speed of sound": 1.8, "Debye temperature": 197}, "vCPU_hours": 23, "longest_run": "Our DFT code, r²SCAN relaxation in a fixed cell for the elastic constants (16 atoms, 700 k-points, spin-polarised, 10 steps): 31 min on 16 vCPUs (AMD EPYC)"}, {"method": "SCAN, from the elastic constants", "program": "VASP 6.6.1", "structure_from": "SCAN", "calculation": "Christoffel's equation for sound", "magnetic_order_of_its_ground_state": "ferromagnetic", "values": {"longitudinal speed of sound": 3.12, "transverse speed of sound": 1.78, "Debye temperature": 194}}]}, "without_a_value": [{"methods": ["small strains in HSE06, on HSE06 in our DFT code", "small strains in a hybrid, on HSEsol in our DFT code", "small strains in a hybrid, on PBE0 in our DFT code", "small strains in a hybrid, on B3LYP in our DFT code", "small strains in a hybrid, on r²SCANh in our DFT code", "small strains in a hybrid, on r²SCAN0 in our DFT code"], "why": "It gave no result. The electrons did not reach self-consistency."}, {"methods": ["small strains in HSE06, on HSE06+D3 in our DFT code"], "why": "It ran, and gave no value of this that we count. Its report says: There are no elastic constants in HSE06+D3. The strained cells are first relaxed in r²SCAN+rVV10, from HSE06+D3's structure. There a strain of about 2% moves atoms by up to 0.31 Å, too far for the stresses to be taken as linear in it, and one cell gains 6 meV per atom by that. So in that functional, and at that lattice, the crystal is very soft along that motion, or unstable."}, {"methods": ["Christoffel's equation for sound, on LDA in our DFT code"], "why": "It ran, and gave no value of this that we count. Its report says: Sound, from the elastic constants by our DFT code's LDA: not settled. The different strains' stresses disagree too much to give reliable elastic constants."}, {"methods": ["Christoffel's equation for sound, on PBEsol in our DFT code"], "why": "It ran, and gave no value of this that we count. Its report says: Sound, from the elastic constants by our DFT code's PBEsol: not settled. The different strains' stresses disagree too much to give reliable elastic constants."}, {"methods": ["Christoffel's equation for sound, on RPBE in our DFT code"], "why": "It ran, and gave no value of this that we count. Its report says: Sound, from the elastic constants by our DFT code's RPBE: not settled. A strained cell lies 0.5 meV per atom lower than it would if its stress were linear in the strain, so the stresses give no reliable elastic constants. That can happen where a strain lets an open shell's orbitals or spins settle into another state, or where the crystal is near an instability."}, {"methods": ["Christoffel's equation for sound, on revPBE in our DFT code"], "why": "It ran, and gave no value of this that we count. Its report says: Sound, from the elastic constants by our DFT code's revPBE: not settled. A strained cell lies 1.0 meV per atom lower than it would if its stress were linear in the strain, so the stresses give no reliable elastic constants. That can happen where a strain lets an open shell's orbitals or spins settle into another state, or where the crystal is near an instability."}, {"methods": ["Christoffel's equation for sound, on revPBE+D3 in our DFT code"], "why": "It ran, and gave no value of this that we count. Its report says: Sound, from the elastic constants by our DFT code's revPBE+D3: not settled. Two cells with opposite strains lie on average 1.22 meV per atom lower than they would if their stress were linear in the strain, so the stresses give no reliable elastic constants. That happens where a strain of that size tips the atoms towards another arrangement."}, {"methods": ["Christoffel's equation for sound, on r²SCAN+rVV10 in our DFT code"], "why": "It ran, and gave no value of this that we count. Its report says: Sound, from the elastic constants by our DFT code's r²SCAN+rVV10: not settled. A strain moves atoms by up to 0.12 Å, and the stresses aren't linear in the strain, so they give no reliable elastic constants."}, {"methods": ["Christoffel's equation for sound, on r²SCAN+D3 in our DFT code"], "why": "It ran, and gave no value of this that we count. Its report says: Sound, from the elastic constants by our DFT code's r²SCAN+D3: not settled. A strain moves atoms by up to 0.13 Å, and the stresses aren't linear in the strain, so they give no reliable elastic constants."}, {"methods": ["Christoffel's equation for sound, on AM05 in VASP"], "why": "It ran, and gave no value of this that we count. Its report says: Sound, from the elastic constants by VASP's AM05: not settled. The different strains' stresses disagree too much to give reliable elastic constants."}, {"methods": ["Christoffel's equation for sound, on BEEF-vdW in VASP"], "why": "It ran, and gave no value of this that we count. Its report says: Sound, from the elastic constants by VASP's BEEF-vdW: not settled, since a strained cell's calculation failed."}, {"methods": ["Christoffel's equation for sound, on vdW-DF2 in VASP"], "why": "It ran, and gave no value of this that we count. Its report says: Sound, from the elastic constants by VASP's vdW-DF2: not settled, since a strained cell's calculation failed."}, {"methods": ["Christoffel's equation for sound, on rev-vdW-DF2 in VASP"], "why": "It ran, and gave no value of this that we count. Its report says: Sound, from the elastic constants by VASP's rev-vdW-DF2: not settled, since a strained cell's calculation failed."}, {"methods": ["Christoffel's equation for sound, on optB86b-vdW in VASP"], "why": "It ran, and gave no value of this that we count. Its report says: Sound, from the elastic constants by VASP's optB86b-vdW: not settled, since a strained cell's calculation failed."}, {"methods": ["Christoffel's equation for sound, on vdW-DF-cx in VASP"], "why": "It ran, and gave no value of this that we count. Its report says: Sound, from the elastic constants by VASP's vdW-DF-cx: not settled, since a strained cell's calculation failed."}, {"methods": ["Christoffel's equation for sound, on vdW-DF3-opt2 in VASP"], "why": "It ran, and gave no value of this that we count. Its report says: Sound, from the elastic constants by VASP's vdW-DF3-opt2: not settled, since a strained cell's calculation failed."}, {"methods": ["Christoffel's equation for sound, on LAK in VASP"], "why": "It ran, and gave no value of this that we count. Its report says: Sound, from the elastic constants by VASP's LAK: not settled, since a strained cell's calculation failed."}, {"methods": ["Christoffel's equation for sound, on r²SCAN in VASP"], "why": "It ran, and gave no value of this that we count. Its report says: Sound, from the elastic constants by VASP's r²SCAN: not settled, since a strained cell's calculation failed."}, {"methods": ["Christoffel's equation for sound, on PBE in our DFT code"], "why": "It ran, and gave no value of this that we count. Its report says: Sound, from the elastic constants by our DFT code's PBE: not settled. A strained cell lies 1.4 meV per atom lower than it would if its stress were linear in the strain, so the stresses give no reliable elastic constants. That can happen where a strain lets an open shell's orbitals or spins settle into another state, or where the crystal is near an instability."}, {"methods": ["Christoffel's equation for sound, on PBE+D3 in our DFT code"], "why": "It ran, and gave no value of this that we count. Its report says: Sound, from the elastic constants by our DFT code's PBE+D3: not settled. Two cells with opposite strains lie on average 1.26 meV per atom lower than they would if their stress were linear in the strain, so the stresses give no reliable elastic constants. That happens where a strain of that size tips the atoms towards another arrangement."}, {"methods": ["Christoffel's equation for sound, on revTPSS in VASP"], "why": "It ran, and gave no value of this that we count. Its report says: Sound, from the elastic constants by VASP's revTPSS: not settled, since a strained cell's calculation failed."}, {"methods": ["Christoffel's equation for sound, on OFR2 in VASP"], "why": "Our set-up doesn't run it: It has no ground state to start from. The electrons did not reach self-consistency."}]}